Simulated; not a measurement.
{"formula": "Rh3Zn2Sb", "space_group": "P-3m1", "property": "relaxed structure and formation energy", "method": {"name": "r²SCAN", "program": "dft", "known_error": "On alloys and other crystals with few anions or none in our tests, it missed measured formation enthalpies by 0.05 eV per atom and volumes by 1.5% on average. Its competing phases and elements may have used any of our builds. Put on one zero, their energies agreed within 0.13 meV per atom in nine of ten, but about one magnetic run in fifty ended in another state."}, "notes": ["A learned potential took the relaxation's first steps, and DFT finished it. No distortion of lower symmetry was looked for, except any that an order of spins or orbitals brings, so the crystal may be unstable against one.", "The values with spin–orbit coupling rest on a further run, with no atom moved. All the others leave it out.", "The hull is built from a list of measured and predicted phases of these elements, in the same method. Most of those were relaxed by a learned potential and then loosely by DFT, which in a few left the potential's cell as it was.", "In our tests the cohesive energies of 22 transition metals missed by 0.4 eV per atom on average, and a compound carries its elements' errors in proportion.", "The states at the Fermi level are averaged over about 0.1 eV.", "A label such as Rh1 counts that element's sites, in the structure's order.", "The formation energy is relative to fcc Rh, hcp Zn and rhombohedral Sb.", "Our list of phases has no other structure of this formula, so none was compared."], "structure": {"cell": {"a": 4.34, "c": 5.338}, "sites": [["Rh", "1a", 0, 0, 0], ["Rh", "2d", "1/3", "2/3", 0.3408], ["Zn", "2d", "1/3", "2/3", 0.8592], ["Sb", "1b", 0, 0, 0.5]], "relaxed_in": "r²SCAN", "before_relaxation": {"source": "a calculated one from the Open Quantum Materials Database", "space_group": "P-3m1", "cell": {"a": 4.39, "c": 5.382}, "sites": [["Rh", "1a", 0, 0, 0], ["Rh", "2d", "1/3", "2/3", 0.3412], ["Zn", "2d", "1/3", "2/3", 0.8575], ["Sb", "1b", 0, 0, 0.5]]}}, "values": {"formation_energy_eV_per_atom": -0.478, "energy_above_hull_meV_per_atom": 32, "cohesive_energy_eV_per_atom": 4.11, "band_gap_eV": 0.0, "states_at_fermi_level_per_eV_per_atom": 0.45, "unenhanced_sommerfeld_coefficient_mJ_per_K2_per_mol_of_atoms": 1.07, "density_g_per_cm3": 10.71, "volume_Å3_per_atom": 14.51, "magnetic_order": "none", "formation_energy_with_spin_orbit_eV_per_atom": -0.473, "band_gap_with_spin_orbit_eV": 0.0, "states_at_fermi_level_with_spin_orbit_per_eV_per_atom": 0.45, "dimensions_of_bonding": 3, "is_polar": false, "nearest_neighbours_Å": {"Rh–Zn": 2.57, "Rh–Sb": 2.65}, "neighbours": {"Rh1": "6 Zn at 2.62 Å, 2 Sb at 2.67 Å and 6 Rh at 3.10 Å", "Rh2": "5 Zn (1 at 2.57, 3 at 2.72 and 1 at 2.77 Å), 3 Sb at 2.65 Å and 6 Rh (3 at 3.03 and 3 at 3.10 Å)", "Zn": "8 Rh at 2.57 to 2.77 Å and 3 Zn at 2.92 Å", "Sb": "8 Rh (6 at 2.65 and 2 at 2.67 Å) [cube]"}, "shortest_distances_of_other_pairs_Å": {"Zn–Sb": 3.16}, "lowest_mixture_of_other_formulas": [{"formula": "Rh4Zn3Sb", "space_group": "I4/mmm", "share_of_atoms": 0.889, "formation_energy_eV_per_atom": -0.509, "structure_is_from": "Alexandria"}, {"formula": "RhSb", "space_group": "Pnma", "share_of_atoms": 0.111, "formation_energy_eV_per_atom": -0.524, "structure_is_from": "the Materials Project"}], "energy_above_that_mixture_meV_per_atom": 32}, "notes_on_the_results": {"notes": ["The relaxed crystal is itself among the listed phases, one from OQMD.", "No lower state came from starting with parallel spins."]}, "run_times": {"relaxation_and_ground_state": ["The learned potential PET-MAD, first guess at the structure, which DFT may not use (6 atoms): 11 s on 4 vCPUs (Intel Xeon).", "r²SCAN single point, 5 runs (6 atoms): from 3 s (448 k-points, light settings) to 12 s (448 k-points, spin-polarised, light settings) on 4 vCPUs, summing to 40 s.", "r²SCAN relaxation, 2 runs (6 atoms): 17 s (525 k-points, 6 steps) and 17 s (1,152 k-points, 4 steps) on 4 vCPUs (Intel Xeon).", "r²SCAN single point with band energies (6 atoms, 486 k-points, bands at 250 k-points): 15 s on 4 vCPUs (Intel Xeon 6975P-C).", "r²SCAN single point with density of states (6 atoms, 288 k-points, 2,304-point k-mesh for the density of states): 13 s on 4 vCPUs (Intel Xeon 6975P-C).", "r²SCAN+SOC single point with density of states (6 atoms, 288 k-points, 2,304-point k-mesh for the density of states): 4 s on one H100 GPU.", "Together these used 7.5 vCPU-minutes and 4 s of an H100."]}}